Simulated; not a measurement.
{"material": "amorphous SiO₂/largely crystalline HfO₂ with an oxide layer of 75% Ge and 25% Ca", "family": "dipole layers between amorphous silica and largely crystalline hafnia", "design": {"dopant": "Ge", "codopant": "Ca", "share": 25}, "added_cations_1e14_per_cm2": {"Ca": 1.81, "Ge": 5.44}, "method": "Learned potentials made this structure. NEP89 quenched the two films, and PET-MAD relaxed them, and then, with every mass set to 25 u, melted the middle of the stack at 5000 K, held it at 3200 K for 4.5 ps, cooled it to 1400 K in 9 ps and then to 100 K, and relaxed it. r²SCAN at 500 eV (PAW, Γ point, dipole correction) then relaxed it for up to 12 steps, towards 0.12 eV/Å. Atoms tagged 0 stayed where the potentials put them, and those tagged 2 moved as one body. The undoped stacks' and crystalline oxides' values were calculated beforehand in the DFT code, with the same PAW files. A threshold shift is the vacuum step of a blank, which is the same stack with a layer of HfO₂, less this stack's.", "check_against_measurements": "This method missed its check: for six elements, differences between mean shifts were 0.32 V off, where 0.25 was allowed and predicting no change gives 0.44. That supports a large change's direction, and not its size. The other quantities are unchecked. No measured shift was compared for Ca. No measured shift was compared for Ge.", "limits": "There is no silicon channel, gate metal or fixed charge, and the layer was put at the interface by hand. The potentials have no explicit long-range electrostatics. PET-MAD's energies favour large dipoles more than r²SCAN's do, so it probably exaggerates differences between layers. The slab's free faces can set its gap. The melt's height is fixed by an assumed volume for each oxide, which the added thickness mostly repeats.", "note": "This is one small glass. Its step scatters from glass to glass by 0.6 to 1.2 V, depending on the layer, so only the mean of many is a prediction. A state's shares are as the DFT code divides it among the atoms, and another division would give other shares.", "zero_of_the_shifts": "The blank only adds HfO₂ to HfO₂, which should shift nothing, yet its vacuum step lies 0.26 ± 0.05 V from that of the stack with no layer, for an unknown cause. So the zero of these shifts is unsure by about that much, and those from the blank were mostly more negative than the measured ones. This layer's mean shift is negative from the blank and positive from the stack with no layer, so the calculation doesn't show which way it moves a threshold.", "threshold_shift_of_all_cells_V": {"mean": -0.26, "standard_error": 0.087, "cells": 128, "mean_from_the_stack_with_no_layer": 0.005}, "r2SCAN": {"vacuum_step_hafnia_less_silica_eV": 0.654, "slab_gap_eV": 3.239, "highest_filled_state_shares": {"Si": 0.0, "O": 0.96, "Hf": 0.03, "Ca": 0.0, "Ge": 0.01}, "lowest_empty_state_shares": {"Si": 0.29, "O": 0.67, "Hf": 0.0, "Ca": 0.03, "Ge": 0.0}, "threshold_shift_V": -2.676, "largest_force_left_eV_per_angstrom": 0.063, "dopants": {"Ca": {"effective_coordination_number": 3.8, "oxygen_bond_angstrom": 2.289, "share_of_its_oxygens_on_Si": 0.56, "share_of_its_oxygens_on_Hf": 0.44}, "Ge": {"effective_coordination_number": 4.1, "oxygen_bond_angstrom": 1.765, "share_of_its_oxygens_on_Si": 0.26, "share_of_its_oxygens_on_Hf": 0.65}}, "Si_O_Si_bridges": 44, "oxygens_on_one_Si": 8, "O_O_bonds": 0}, "structure_from_the_learned_potentials": {"cell_angstrom": [10.5, 10.5, 29.0], "elements": "Si O Si O Si O Si Si O O O Si O Si O O O Si O O O O Si O Si O O O O Si O O O O O O Si Si Si Si Si O O O O O Si O O O O O O O O O Si O O O Si Si O O O Si O Si O O Si Si O O Hf Hf O O Hf O Hf O O O O Hf Hf O Hf O Hf O O Hf O O O O O Hf O Hf O O O O Hf O O O O Hf O O Hf O O Hf Hf O O Hf O Hf Hf O Hf O O O Hf O O O Hf O O O O O O Hf Hf O Ca O O O O O O O Ca O Ge O Ge O O Ge Ge Ge Ge O O O", "tags": "0101000011111101111111011001100100101110100001111000001000010100110100101212211221211221122211122111212111112212111122111222121212212212221212221111111111111111111111", "positions_angstrom": [[3.743, 9.258, 7.281], [3.792, 2.662, 11.078], [0.996, 9.025, 6.44], [6.075, 8.087, 16.178], [5.669, 6.847, 7.448], [3.729, 0.395, 7.495], [1.188, 6.043, 6.12], [9.689, 3.949, 5.889], [6.61, 9.668, 11.049], [4.91, 6.27, 12.251], [7.037, 4.354, 12.27], [8.676, 1.509, 9.352], [1.616, 7.078, 9.856], [1.905, 5.516, 10.252], [6.398, 7.084, 8.873], [8.834, 9.186, 12.406], [4.553, 1.624, 13.495], [6.56, 5.91, 12.394], [0.48, 4.764, 9.922], [8.967, 0.453, 10.514], [0.939, 2.292, 14.009], [10.158, 10.363, 14.377], [3.985, 4.706, 6.242], [6.211, 1.916, 11.457], [1.11, 0.722, 14.425], [5.349, 4.508, 5.316], [6.988, 3.467, 7.15], [8.286, 2.947, 10.154], [3.978, 0.089, 11.453], [10.188, 5.199, 8.555], [9.614, 4.097, 7.516], [1.924, 10.464, 13.174], [8.946, 6.193, 8.839], [3.477, 3.138, 6.48], [2.379, 5.679, 11.79], [4.702, 2.614, 8.562], [4.674, 1.546, 11.902], [9.609, 8.926, 13.771], [4.302, 3.565, 9.82], [4.295, 1.884, 7.178], [6.905, 3.32, 10.995], [2.595, 9.152, 6.132], [4.532, 5.652, 7.492], [8.241, 4.316, 5.184], [0.747, 9.041, 8.051], [3.131, 4.678, 9.554], [3.347, 6.659, 12.644], [8.584, 8.48, 9.848], [1.848, 7.925, 19.998], [8.18, 1.117, 6.146], [0.695, 7.567, 5.773], [9.844, 1.242, 8.155], [0.072, 10.287, 5.952], [0.232, 5.026, 5.303], [1.664, 9.596, 10.591], [2.716, 5.594, 5.717], [6.854, 4.629, 5.998], [5.634, 1.477, 6.365], [7.288, 1.22, 8.556], [5.782, 4.178, 10.133], [9.772, 1.103, 6.504], [8.181, 9.61, 11.001], [5.046, 8.304, 6.945], [3.22, 8.6, 8.674], [7.287, 6.618, 11.112], [7.872, 7.059, 9.668], [6.85, 6.189, 6.508], [1.689, 8.588, 9.314], [0.929, 5.877, 7.732], [10.278, 2.436, 5.705], [2.617, 9.774, 11.922], [7.044, 1.832, 7.06], [1.37, 9.225, 17.923], [3.192, 2.992, 21.804], [5.36, 1.144, 18.288], [1.944, 6.484, 23.39], [6.047, 4.738, 23.814], [6.822, 6.93, 18.888], [2.87, 9.601, 19.704], [0.797, 4.735, 23.816], [1.944, 2.986, 23.39], [4.273, 1.094, 20.163], [8.442, 2.986, 21.804], [3.948, 2.694, 18.287], [1.002, 4.286, 16.251], [9.856, 8.234, 22.286], [7.194, 2.986, 23.39], [5.998, 4.305, 17.582], [2.664, 2.567, 19.731], [0.8, 8.235, 23.81], [4.606, 8.238, 22.286], [5.721, 9.988, 22.0], [4.566, 4.912, 20.176], [8.463, 0.556, 16.072], [1.734, 0.736, 19.524], [0.799, 1.237, 23.813], [8.441, 6.489, 21.803], [9.515, 1.333, 20.13], [1.966, 4.554, 19.739], [5.422, 8.292, 18.078], [3.24, 4.74, 23.762], [8.61, 6.455, 19.702], [0.47, 6.483, 22.0], [1.779, 0.526, 15.867], [4.464, 6.414, 18.147], [1.9, 6.229, 17.894], [8.342, 10.228, 19.627], [9.951, 6.633, 18.188], [0.472, 2.987, 22.0], [3.19, 9.986, 21.802], [7.936, 5.905, 16.142], [9.857, 4.734, 22.287], [8.997, 3.851, 17.909], [7.22, 4.746, 19.948], [0.738, 0.731, 17.606], [7.119, 0.705, 14.543], [8.491, 1.24, 23.762], [1.943, 9.985, 23.387], [7.623, 3.916, 16.299], [1.075, 2.658, 18.327], [6.971, 6.685, 13.713], [9.857, 1.237, 22.286], [6.048, 1.236, 23.815], [7.192, 6.487, 23.389], [8.32, 3.034, 19.679], [3.241, 8.236, 23.76], [3.017, 6.336, 19.677], [3.24, 1.238, 23.755], [4.137, 9.885, 18.083], [8.488, 4.738, 23.758], [4.606, 4.738, 22.287], [9.773, 4.736, 20.154], [8.492, 8.237, 23.762], [8.44, 9.988, 21.804], [0.494, 4.581, 18.228], [5.72, 2.987, 22.001], [3.191, 6.487, 21.803], [6.049, 8.239, 23.813], [6.971, 1.569, 19.599], [0.468, 9.986, 22.0], [9.148, 8.362, 20.13], [4.608, 1.236, 22.284], [7.194, 9.987, 23.391], [5.72, 6.489, 21.999], [5.072, 8.414, 10.574], [6.696, 9.8, 18.529], [0.36, 5.113, 13.856], [8.553, 8.591, 15.006], [7.299, 1.827, 17.019], [9.344, 10.262, 17.826], [6.011, 3.457, 15.04], [0.647, 7.531, 15.867], [4.097, 3.758, 16.396], [4.788, 1.407, 16.269], [5.739, 1.709, 14.839], [8.901, 3.496, 14.831], [0.841, 7.604, 17.614], [3.263, 8.245, 12.136], [0.254, 7.838, 13.383], [0.123, 3.628, 14.874], [0.997, 6.608, 14.442], [7.351, 7.288, 15.329], [5.811, 5.347, 18.965], [2.794, 6.582, 14.157], [4.46, 8.186, 20.103], [10.012, 1.68, 16.278]]}, "structure_after_r2SCAN": {"cell_angstrom": [10.5, 10.5, 29.0], "elements": "Si O Si O Si O Si Si O O O Si O Si O O O Si O O O O Si O Si O O O O Si O O O O O O Si Si Si Si Si O O O O O Si O O O O O O O O O Si O O O Si Si O O O Si O Si O O Si Si O O Hf Hf O O Hf O Hf O O O O Hf Hf O Hf O Hf O O Hf O O O O O Hf O Hf O O O O Hf O O O O Hf O O Hf O O Hf Hf O O Hf O Hf Hf O Hf O O O Hf O O O Hf O O O O O O Hf Hf O Ca O O O O O O O Ca O Ge O Ge O O Ge Ge Ge Ge O O O", "tags": "0101000011111101111111011001100100101110100001111000001000010100110100101212211221211221122211122111212111112212111122111222121212212212221212221111111111111111111111", "positions_angstrom": [[3.743, 9.258, 7.281], [3.895, 2.594, 11.131], [0.996, 9.025, 6.44], [6.426, 7.712, 16.153], [5.669, 6.847, 7.448], [3.729, 0.395, 7.495], [1.188, 6.043, 6.12], [9.689, 3.949, 5.889], [6.757, 9.64, 11.349], [5.029, 6.178, 12.152], [7.144, 4.271, 12.194], [8.69, 1.487, 9.352], [1.633, 7.036, 9.826], [1.926, 5.474, 10.236], [6.398, 7.084, 8.873], [9.18, 8.995, 12.277], [4.856, 1.317, 13.425], [6.659, 5.814, 12.339], [0.485, 4.747, 9.908], [8.995, 0.449, 10.522], [1.273, 2.006, 13.974], [10.424, 10.072, 14.323], [3.985, 4.706, 6.242], [6.307, 1.843, 11.289], [1.36, 0.454, 14.455], [5.349, 4.508, 5.316], [6.988, 3.467, 7.15], [8.351, 2.954, 10.075], [4.077, -0.001, 11.295], [10.188, 5.199, 8.555], [9.614, 4.097, 7.516], [2.173, 10.244, 13.181], [8.946, 6.193, 8.839], [3.477, 3.138, 6.48], [2.468, 5.628, 11.74], [4.702, 2.614, 8.562], [4.822, 1.411, 11.839], [9.875, 8.662, 13.682], [4.324, 3.517, 9.857], [4.295, 1.884, 7.178], [6.962, 3.28, 10.913], [2.595, 9.152, 6.132], [4.532, 5.652, 7.492], [8.241, 4.316, 5.184], [0.747, 9.041, 8.051], [3.123, 4.583, 9.54], [3.485, 6.573, 12.572], [8.506, 8.534, 9.773], [2.24, 7.473, 19.885], [8.18, 1.117, 6.146], [0.695, 7.567, 5.773], [9.844, 1.242, 8.155], [0.072, 10.287, 5.952], [0.232, 5.026, 5.303], [1.693, 9.544, 10.593], [2.716, 5.594, 5.717], [6.854, 4.629, 5.998], [5.634, 1.477, 6.365], [7.288, 1.22, 8.556], [5.81, 4.155, 10.101], [9.772, 1.103, 6.504], [8.301, 9.576, 11.07], [5.046, 8.304, 6.945], [3.22, 8.6, 8.674], [7.367, 6.591, 11.086], [7.883, 7.07, 9.646], [6.85, 6.189, 6.508], [1.701, 8.554, 9.311], [0.929, 5.877, 7.732], [10.278, 2.436, 5.705], [2.752, 9.664, 11.848], [7.044, 1.832, 7.06], [1.74, 8.832, 17.882], [3.623, 2.512, 21.711], [5.754, 0.683, 18.206], [2.374, 6.004, 23.297], [6.478, 4.258, 23.721], [7.216, 6.475, 18.827], [3.254, 9.176, 19.632], [1.228, 4.255, 23.724], [2.375, 2.506, 23.297], [4.687, 0.632, 20.066], [8.873, 2.506, 21.711], [4.392, 2.27, 18.217], [1.334, 3.952, 16.16], [10.286, 7.754, 22.193], [7.625, 2.506, 23.298], [6.405, 3.917, 17.466], [3.094, 2.142, 19.645], [1.23, 7.755, 23.717], [5.037, 7.758, 22.193], [6.152, 9.508, 21.908], [4.968, 4.431, 20.085], [8.804, 0.119, 16.017], [2.142, 0.328, 19.475], [1.23, 0.757, 23.72], [8.872, 6.009, 21.71], [9.942, 0.853, 19.994], [2.374, 4.119, 19.649], [5.79, 7.848, 18.053], [3.671, 4.26, 23.669], [8.998, 5.979, 19.628], [0.9, 6.003, 21.908], [2.099, 0.16, 15.838], [4.856, 5.953, 18.065], [2.294, 5.82, 17.791], [8.733, 9.749, 19.553], [10.341, 6.179, 18.124], [0.903, 2.507, 21.907], [3.621, 9.506, 21.709], [8.316, 5.514, 15.94], [10.287, 4.254, 22.194], [9.376, 3.43, 17.806], [7.616, 4.26, 19.858], [1.064, 0.321, 17.589], [7.467, 0.307, 14.442], [8.922, 0.76, 23.669], [2.374, 9.505, 23.294], [8.004, 3.514, 16.216], [1.511, 2.245, 18.213], [7.086, 6.528, 13.666], [10.288, 0.757, 22.193], [6.479, 0.756, 23.722], [7.623, 6.007, 23.296], [8.732, 2.559, 19.59], [3.672, 7.756, 23.668], [3.419, 5.885, 19.591], [3.671, 0.758, 23.662], [4.516, 9.436, 18.009], [8.919, 4.258, 23.666], [5.037, 4.258, 22.194], [10.181, 4.255, 20.053], [8.922, 7.757, 23.669], [8.871, 9.508, 21.712], [0.89, 4.157, 18.155], [6.151, 2.507, 21.909], [3.622, 6.007, 21.71], [6.48, 7.759, 23.72], [7.385, 1.099, 19.507], [0.898, 9.506, 21.907], [9.548, 7.886, 20.034], [5.039, 0.756, 22.192], [7.625, 9.507, 23.298], [6.151, 6.009, 21.906], [5.269, 8.409, 10.665], [7.083, 9.339, 18.46], [0.69, 4.848, 13.78], [8.836, 8.271, 14.901], [7.651, 1.417, 16.936], [9.688, 9.798, 17.732], [6.382, 3.041, 14.957], [0.902, 7.223, 15.857], [4.49, 3.348, 16.346], [5.155, 0.965, 16.18], [6.092, 1.302, 14.755], [9.255, 3.125, 14.706], [1.216, 7.198, 17.601], [3.404, 8.137, 12.006], [0.494, 7.554, 13.314], [0.455, 3.361, 14.775], [1.241, 6.36, 14.413], [7.673, 6.941, 15.272], [6.211, 4.897, 18.893], [3.026, 6.466, 14.099], [4.847, 7.728, 20.019], [10.338, 1.255, 16.226]]}, "run_times": ["melt and quench of 2 cells with the learned potential PET-MAD, 64 runs (166 atoms): 2,285 to 4,811 s each on 4 vCPUs (AMD EPYC, Intel Xeon).", "r²SCAN relaxation, 128 runs (166 atoms): 95 to 694 s each on 16 vCPUs (AMD EPYC, Intel Xeon).", "HSE06 single point, 4 runs (166 atoms): 393 to 558 s each on 16 vCPUs (AMD EPYC)."]}